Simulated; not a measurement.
{"formula": "Ni3Pt2Al4", "space_group": "C2/m", "property": "relaxed structure and formation energy", "method": {"name": "r²SCAN", "program": "dft", "known_error": "On alloys and other crystals with few anions or none in our tests, it missed measured formation enthalpies by 0.05 eV per atom and volumes by 1.5% on average. Its competing phases and elements may have used any of our builds. Put on one zero, their energies agreed within 0.13 meV per atom in nine of ten, but about one magnetic run in fifty ended in another state."}, "notes": ["A learned potential took the relaxation's first steps, and DFT finished it. No distortion of lower symmetry was looked for, except any that an order of spins or orbitals brings, so the crystal may be unstable against one.", "The values with spin–orbit coupling rest on a further run, with no atom moved. All the others leave it out.", "The hull is built from a list of measured and predicted phases of these elements, in the same method. Most of those were relaxed by a learned potential and then loosely by DFT, which in a few left the potential's cell as it was.", "In our tests the cohesive energies of 22 transition metals missed by 0.4 eV per atom on average, and a compound carries its elements' errors in proportion.", "The states at the Fermi level are averaged over about 0.1 eV.", "A label such as Ni1 counts that element's sites, in the structure's order.", "The formation energy is relative to ferromagnetic fcc Ni, fcc Pt and fcc Al.", "Our list of phases has no other structure of this formula, so none was compared."], "structure": {"cell": {"a": 7.773, "b": 3.87, "c": 7.83, "beta": 100.87}, "sites": [["Ni", "2a", 0, 0, 0], ["Ni", "4i", 0.3429, 0, 0.4331], ["Pt", "4i", 0.3246, 0, 0.7837], ["Al", "4i", 0.0201, 0, 0.3419], ["Al", "4i", 0.3413, 0, 0.1125]], "relaxed_in": "r²SCAN", "before_relaxation": {"source": "a calculated one from the Alexandria database", "space_group": "C2/m", "cell": {"a": 7.779, "b": 3.924, "c": 7.909, "beta": 100.05}, "sites": [["Ni", "2a", 0, 0, 0], ["Ni", "4i", 0.3424, 0, 0.4317], ["Pt", "4i", 0.3253, 0, 0.784], ["Al", "4i", 0.0191, 0, 0.3415], ["Al", "4i", 0.3404, 0, 0.1119]]}}, "values": {"formation_energy_eV_per_atom": -0.748, "energy_above_hull_meV_per_atom": 69, "cohesive_energy_eV_per_atom": 5.16, "band_gap_eV": 0.0, "states_at_fermi_level_per_eV_per_atom": 0.3, "unenhanced_sommerfeld_coefficient_mJ_per_K2_per_mol_of_atoms": 0.71, "density_g_per_cm3": 9.68, "volume_Å3_per_atom": 12.85, "magnetic_order": "none", "formation_energy_with_spin_orbit_eV_per_atom": -0.739, "band_gap_with_spin_orbit_eV": 0.0, "states_at_fermi_level_with_spin_orbit_per_eV_per_atom": 0.3, "dimensions_of_bonding": 3, "is_polar": false, "nearest_neighbours_Å": {"Ni–Ni": 2.47, "Ni–Al": 2.48, "Pt–Al": 2.54}, "neighbours": {"Ni1": "8 Al (4 at 2.54, 2 at 2.63 and 2 at 2.65 Å) and 4 Pt at 2.76 Å [cuboctahedron]", "Ni2": "3 Ni (1 at 2.47 and 2 at 2.74 Å), 6 Al at 2.48 to 2.70 Å and 3 Pt (2 at 2.74 and 1 at 2.78 Å) [cuboctahedron]", "Pt": "7 Al at 2.54 to 2.67 Å and 5 Ni (2 at 2.74, 2 at 2.76 and 1 at 2.78 Å) [cuboctahedron]", "Al1": "6 Ni at 2.48 to 2.70 Å, 3 Al (1 at 2.55 and 2 at 2.82 Å) and 3 Pt (2 at 2.57 and 1 at 2.67 Å) [cuboctahedron]", "Al2": "4 Ni (1 at 2.51, 2 at 2.54 and 1 at 2.63 Å), 4 Pt (2 at 2.54, 1 at 2.55 and 1 at 2.57 Å) and 4 Al (2 at 2.81 and 2 at 2.82 Å) [cuboctahedron]"}, "shortest_distances_of_other_pairs_Å": {"Pt–Pt": 3.87}, "lowest_mixture_of_other_formulas": [{"formula": "Ni5Al3", "space_group": "Cmmm", "share_of_atoms": 0.444, "formation_energy_eV_per_atom": -0.559, "structure_is_from": "the Materials Project"}, {"formula": "PtAl", "space_group": "P2_13", "share_of_atoms": 0.444, "formation_energy_eV_per_atom": -1.11, "structure_is_from": "the Materials Project"}, {"formula": "NiAl", "space_group": "Pm-3m", "share_of_atoms": 0.111, "formation_energy_eV_per_atom": -0.676, "structure_is_from": "the Materials Project"}], "energy_above_that_mixture_meV_per_atom": 69}, "notes_on_the_results": {"notes": ["No lower state came from starting with parallel spins."]}, "run_times": {"relaxation_and_ground_state": ["The learned potential PET-OMat, first guess at the structure, which DFT may not use (9 atoms): 10 s on 4 vCPUs (AMD EPYC).", "r²SCAN single point, 2 runs (9 atoms): 15 s (300 k-points, light settings) and 21 s (72 k-points, spin-polarised) on 4 vCPUs (Intel Xeon).", "r²SCAN single point, 3 runs (9 atoms): from 6 s (300 k-points, spin-polarised, light settings) to 13 s (784 k-points) on 16 vCPUs, summing to 29 s.", "r²SCAN relaxation, 2 runs (9 atoms): 11 s (300 k-points, 7 steps) and 18 s (784 k-points, 4 steps) on 16 vCPUs (Intel Xeon).", "r²SCAN single point with band energies (9 atoms, 384 k-points, bands at 546 k-points): 15 s on 16 vCPUs (Intel Xeon).", "r²SCAN single point with density of states (9 atoms, 192 k-points, 1,536-point k-mesh for the density of states): 17 s on 16 vCPUs (Intel Xeon).", "r²SCAN+SOC single point with density of states (9 atoms, 192 k-points, 1,536-point k-mesh for the density of states): 33 s on 16 vCPUs (Intel Xeon).", "Together these used 36 vCPU-minutes."]}}